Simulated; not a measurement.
{"formula": "LaAc3Al4O12", "space_group": "R-3m", "property": "electric field gradients and quadrupole couplings", "method": {"name": "r²SCAN", "program": "dft", "known_error": "In our tests on 74 crystals, 83 quadrupole couplings of various elements lay typically 10% from the measured ones, and within 25% four times in five, though small ones can be far off."}, "notes": ["The gradients are for atoms at rest. Vzz is the tensor's principal value of largest size. A coupling is the size of eQVzz/h, for the isotope's tabulated quadrupole moment Q (Stone, IAEA, INDC(NDS)-0833, 2021). A site's number counts its element's sites in the structure's order.", "We haven't compared a gradient at Ac1 and Ac2 with measurement, so the known error doesn't cover it.", "The values leave out spin–orbit coupling.", "The remaining notes are on the crystal's structure and ground state.", "The gap in r²SCAN is typically 20 to 30% too narrow, by our tests.", "With spin–orbit coupling a gap in r²SCAN is usually too narrow, so it needn't be nearer the real one than the gap without."], "structure": {"cell": {"a": 5.437, "c": 26.627}, "sites": [["La", "3a", 0, 0, 0], ["Al", "6c", 0, 0, 0.1246], ["Al", "6c", 0, 0, 0.3746], ["Ac", "3b", 0, 0, 0.5], ["Ac", "6c", 0, 0, 0.2505], ["O", "9d", 0.5, 0, 0.5], ["O", "9e", 0.5, 0, 0], ["O", "18h", 0.1657, 0.8343, 0.0825]], "relaxed_in": "r²SCAN", "starting_structure": "a guess, made by putting other elements into another crystal's structure, and relaxing or resizing it with learned potentials"}, "values": {"sites": {"La": {"Vzz_1e21_V_per_m2": -2.12, "asymmetry": 0.0, "isotope": "139La", "quadrupole_coupling_size_MHz": 10.6, "highest_NQR_line_MHz": 2.27}, "Al1": {"Vzz_1e21_V_per_m2": -0.062, "asymmetry": 0.0, "Vzz_axis": "along c", "isotope": "27Al", "quadrupole_coupling_size_MHz": 0.221, "highest_NQR_line_MHz": 0.066}, "Al2": {"Vzz_1e21_V_per_m2": 0.072, "asymmetry": 0.0, "Vzz_axis": "along c", "isotope": "27Al", "quadrupole_coupling_size_MHz": 0.254, "highest_NQR_line_MHz": 0.076}, "Ac1": {"Vzz_1e21_V_per_m2": 5.05, "asymmetry": 0.0}, "Ac2": {"Vzz_1e21_V_per_m2": -0.109, "asymmetry": 0.0}, "O1": {"Vzz_1e21_V_per_m2": 3.48, "asymmetry": 0.07, "isotope": "17O", "quadrupole_coupling_size_MHz": 2.15, "highest_NQR_line_MHz": 0.646}, "O2": {"Vzz_1e21_V_per_m2": 2.78, "asymmetry": 0.66, "isotope": "17O", "quadrupole_coupling_size_MHz": 1.72, "highest_NQR_line_MHz": 0.482}, "O3": {"Vzz_1e21_V_per_m2": 3.1, "asymmetry": 0.36, "isotope": "17O", "quadrupole_coupling_size_MHz": 1.92, "highest_NQR_line_MHz": 0.562}}}, "ground_state": {"method": "r²SCAN", "program": "dft", "energy_above_hull_meV_per_atom": 4, "magnetic_order": "none"}, "notes_on_the_results": {"notes": ["By Löwdin's projections, Al1's p orbital along the axis of Vzz holds 0.44 electrons, and the two across it 0.44 each on average; Al2's p orbital along the axis of Vzz holds 0.45 electrons, and the two across it 0.45 each on average. These counts move charge from anions to cations, so they compare only between sites with like neighbours, and to about 0.03 electron. In our tests an imbalance of under 0.2 electron followed the gradient poorly."]}, "run_times": {"this_property": ["r²SCAN single point with electric field gradients (20 atoms, 196 k-points): 29 s on 4 vCPUs (Intel Xeon).", "r²SCAN single point (20 atoms, 196 k-points): 44 s on 4 vCPUs (Intel Xeon).", "Together these used 4.9 vCPU-minutes."]}}